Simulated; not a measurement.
{"formula": "YScS3", "space_group": "Pnma", "property": "surface energy and band edges", "of": {"face": "(0 0 1)", "termination": "2 S, with S at 0.21 Å beneath it as cut"}, "method": {"name": "r²SCAN on a slab, with HSE06 for the band edges that are marked so", "program": "dft", "known_error": "In our tests on ten faces, ionisation energies were on average 0.4 eV off in HSE06 and 0.8 in r²SCAN, and up to 1.1 and 1.7 too low (MgO), and seven faces' affinities 0.3 and 0.4 eV off on average, and up to 0.9 and 1.2; the surface energy is untested."}, "notes": ["The cut breaks 9.0 Y–S (2.74 to 2.91 Å) and 6.0 Sc–S (2.53 Å) bonds per nm², for the two new faces together.", "The slab is bare and stoichiometric. A learned potential (PET-OMat) chose its cut and starting positions, from which r²SCAN relaxed it, with its middle held. A reconstruction may have been missed.", "The remaining notes are on the crystal's structure and ground state.", "The gap in r²SCAN is typically 20 to 30% too narrow, by our tests."], "caution": "Some of these results are doubtful; see the notes after them.", "values": {"surface_energy_J_per_m2": 0.87, "ionisation_energy_eV": 6.26, "electron_affinity_eV": 4.12, "ionisation_energy_hse06_eV": 6.59, "electron_affinity_hse06_eV": 3.83, "gap_at_face_eV": 2.14, "tensile_surface_stress_averaged_over_directions_N_per_m": 1.3, "outer_atoms_move_out_from_slab_middle_A": {"S": -0.02}}, "structure": {"cell": {"a": 7.006, "b": 9.522, "c": 6.385}, "sites": [["Y", "4c", 0.0998, 0.25, 0.4601], ["Sc", "4a", 0, 0, 0], ["S", "4c", 0.4518, 0.25, 0.6435], ["S", "8d", 0.1849, 0.5708, 0.6768]], "relaxed_in": "r²SCAN", "starting_structure": "a calculated one from the Materials Project", "slab": {"atoms": 60, "thickness_A": 19.2, "surface_cell": {"a": 7.01, "b": 9.52, "gamma": 90.0}}}, "ground_state": {"method": "r²SCAN", "program": "dft", "energy_above_hull_meV_per_atom": 11, "magnetic_order": "none"}, "notes_on_the_results": {"notes": ["Relaxing moves S atoms by up to 1.0 Å, so the values are of a face that has rearranged, and may no longer end as it was cut."]}, "run_times": {"this_property": ["The learned potential PET-OMat, first guess at the structure, which DFT may not use (20 atoms): 8 s on 4 vCPUs (AMD EPYC).", "The learned potential PET-OMat, screening and relaxations of candidate slabs, 3 runs (at most 128 atoms): from 73 s (1 face) to 7.5 min (13 faces) on 16 vCPUs, summing to 10 min.", "r²SCAN relaxation in a fixed cell, 8 runs (cell with vacuum): from 11 s (40 atoms, 6 k-points, 5 steps) to 76 s (120 atoms, 4 k-points, 6 steps) on 16 vCPUs (AMD EPYC), summing to 6.1 min.", "r²SCAN single point, 9 runs (cell with vacuum): from 16 s (80 atoms, 2 k-points) to 67 s (120 atoms, 6 k-points) on 16 vCPUs (AMD EPYC), summing to 4.6 min.", "r²SCAN single point, 6 runs: from 11 s (20 atoms, 36 k-points) to 40 s (40 atoms, 9 k-points, cell with vacuum) on 4 vCPUs (AMD EPYC), summing to 2.3 min.", "r²SCAN single point with band energies, 4 runs (bands at 14 k-points, cell with vacuum): from 32 s (60 atoms, 12 k-points) to 2.3 min (120 atoms, 6 k-points) on 16 vCPUs (AMD EPYC), summing to 5.9 min.", "r²SCAN single point with band energies, 2 runs (20 atoms, 24 k-points, bands at 1 k-point): 10 to 11 s each on 4 vCPUs (AMD EPYC).", "HSE06 single point with band energies (20 atoms, 24 k-points, bands at 2 k-points): 53 s on 16 vCPUs (Intel Xeon).", "HSE06 single point, 4 runs (cell with vacuum): from 32 s (40 atoms, 4 k-points) to 1.9 min (80 atoms, 2 k-points) on 16 vCPUs (AMD EPYC), summing to 4.8 min.", "Together these used 8.9 vCPU-hours.", "These runs were for 4 cuts of its faces together."]}}